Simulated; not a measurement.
{"material": "amorphous Ta₆₄Nb₁₆Ti₁₃La₇ oxide", "family": "optical oxide films and glasses", "design": {"base": "Ta", "second": "Ti", "second_percent": 13, "third": "Nb", "third_percent": 16, "fourth": "La", "fourth_percent": 7}, "nominal_atomic_percent": {"La": 2.08, "Nb": 4.75, "O": 70.28, "Ta": 19.02, "Ti": 3.86}, "method": "One cell of this glass, which learned potentials quenched from the melt and DFT then relaxed. One cell's values scatter about the glass's. Springs kept the hot anions from pairing. So fast a quench leaves more disorder than a real glass has, and the composition may really crystallise or unmix. VASP then calculated the cells in r²SCAN+rVV10 at one k-point, without spin. A cell counts as relaxed if no force is over 0.15 eV/Å. A learned potential proposes how the ions follow a strain or a field, and directions in which it slides are pinned. That can leave one cell's modulus a fifth too high. The moduli are Voigt's averages, an upper bound. Neighbours are counted within 1.32 times the cation's usual distance to its three nearest anions, and their means are over the cations. The mean bond length averages each kind of bond's median. The formation energy is from the elements' crystals and molecules, whose runs had their own cutoff and k-meshes, with no correction. The electrons' responses are plain r²SCAN's. The spectrum is of independent electrons on a finer mesh, with the empty bands raised by HSE06's shift. Tauc's line is fitted where α is 30,000 to 200,000 per cm, and no gap is given where it ends well below the cells' lowest transitions. The index is at 633 nm, from ε∞ in a finite field, with that spectrum's dispersion.", "check_against_measurements": {"summary": "Against measurements on dense films and bulk glasses of oxides and oxynitrides, this method's mean error, and its root-mean-square error in a change, were: density 1% low and 5% (45 cases); Young's modulus 18% low and 21% (29 cases); index 1% high and 3% (34 cases); dielectric constant κ 3% low and 37% (76 cases); Tauc gap 13% low and 23% (31 cases, and 1 with no value). Over amorphous materials of all sorts, they were 1% high and 2% for 50 bond lengths, and 1% high and 13% for 53 coordination numbers. No formation energy or thermal conductivity was compared.", "properties": {"density": {"bar": "met", "least_change_taken_as_resolved": "12%"}, "Young's modulus": {"bar": "missed, with an error in a change of 21% (23% among films), against a bar of 11% and 64% for predicting no change", "least_change_taken_as_resolved": "26%"}, "refractive index": {"bar": "missed, with an error in a change of 4.1% among films, against a bar of 3.5% and 19% for predicting no change", "least_change_taken_as_resolved": "7%"}, "dielectric constant κ": {"bar": "missed, with an error in a change of 37% (45% among films), against a bar of 15% and 90% for predicting no change", "least_change_taken_as_resolved": "57%"}, "Tauc gap": {"bar": "missed, with an error in a change of 23%, against a bar of 9% and 39% for predicting no change", "least_change_taken_as_resolved": "26%"}, "mean bond length": {"bar": "missed, with an error in a change of 2.7% among films, against a bar of 2% and 22% for predicting no change", "least_change_taken_as_resolved": "4%"}, "mean coordination number": {"bar": "missed, with an error in a change of 13% (15% among films), against a bar of 10% and 69% for predicting no change", "least_change_taken_as_resolved": "17%"}}}, "atoms_in_the_cell": {"La": 2, "Nb": 5, "O": 71, "Ta": 19, "Ti": 4}, "density_g_per_cm3": 6.403, "youngs_modulus_gpa": 70.643, "mean_coordination": 5.6, "mean_bond_length_angstrom": 1.985, "formation_energy_ev_per_atom": -3.072, "static_dielectric_constant": 22.394, "refractive_index": 2.122, "tauc_gap_ev": 4.487, "bulk_modulus_gpa": 50.684, "shear_modulus_gpa": 27.863, "electronic_dielectric_constant": 4.306, "hse06_gap_between_levels_at_gamma_ev": 4.389, "failures": [], "structure_from_the_learned_potential": {"cubic_cell_side_angstrom": 11.35, "positions_angstrom": {"La": [[10.203, 1.584, 8.141], [4.943, 11.088, 10.74]], "Nb": [[2.222, 2.558, 9.674], [0.163, 5.111, 7.713], [9.916, 1.008, 3.585], [1.102, 10.691, 5.577], [9.163, 2.984, 0.477]], "O": [[5.854, 0.04, 5.478], [0.122, 8.424, 9.891], [7.032, 3.308, 3.722], [0.37, 10.806, 1.56], [4.499, 6.267, 11.183], [5.682, 8.995, 9.833], [7.492, 2.062, 1.066], [9.888, 6.513, 7.767], [4.524, 9.984, 3.916], [2.888, 4.904, 2.16], [8.081, 4.567, 0.495], [9.201, 8.22, 5.728], [10.82, 3.994, 0.63], [7.625, 2.103, 6.636], [1.667, 10.794, 10.773], [4.484, 6.842, 8.342], [3.154, 1.471, 10.959], [4.386, 4.445, 7.225], [2.757, 0.059, 5.222], [0.272, 5.532, 5.792], [6.564, 4.726, 6.013], [10.399, 11.021, 9.793], [3.643, 6.645, 5.99], [1.721, 3.838, 8.024], [6.404, 5.813, 2.183], [1.938, 3.212, 5.4], [8.633, 8.78, 9.009], [3.275, 1.842, 8.192], [9.354, 9.776, 0.279], [10.312, 3.757, 7.447], [7.495, 8.019, 1.183], [4.311, 9.152, 6.592], [1.434, 2.324, 1.65], [3.682, 8.903, 0.251], [9.401, 6.724, 0.0], [9.196, 2.327, 10.188], [3.172, 1.974, 3.45], [7.131, 9.295, 3.815], [4.31, 7.365, 2.423], [5.987, 7.378, 5.359], [5.714, 0.419, 8.419], [1.575, 9.026, 6.284], [1.036, 6.121, 0.715], [4.488, 2.15, 5.64], [0.122, 8.353, 0.954], [8.594, 11.117, 2.712], [9.548, 8.811, 2.8], [9.339, 5.93, 2.781], [2.935, 8.701, 9.005], [11.327, 5.407, 9.614], [9.955, 1.886, 1.961], [7.287, 10.861, 11.135], [2.267, 4.044, 10.884], [6.998, 6.734, 7.681], [0.469, 1.11, 4.112], [0.194, 7.172, 3.635], [3.295, 11.113, 1.702], [0.45, 4.21, 3.231], [9.163, 4.926, 5.105], [5.744, 9.975, 1.532], [8.381, 0.058, 8.345], [1.528, 6.637, 7.8], [5.108, 3.73, 1.349], [0.403, 0.251, 6.929], [9.392, 2.416, 4.575], [0.6, 1.898, 9.771], [2.134, 9.051, 2.9], [9.027, 11.279, 5.212], [7.165, 9.656, 6.647], [5.519, 1.105, 2.855], [11.079, 10.049, 4.274]], "Ta": [[3.264, 3.081, 6.767], [3.968, 9.175, 2.159], [10.762, 5.504, 4.156], [8.125, 6.216, 1.449], [1.321, 4.266, 1.145], [0.267, 8.836, 2.757], [11.146, 6.806, 10.829], [8.561, 7.697, 7.481], [6.93, 0.33, 7.118], [0.021, 9.976, 11.072], [7.866, 3.574, 5.345], [2.791, 7.836, 7.238], [4.301, 7.877, 10.017], [8.869, 9.563, 4.438], [4.586, 5.581, 1.558], [4.375, 0.725, 4.321], [7.708, 9.855, 1.484], [5.366, 6.1, 6.72], [5.691, 9.239, 5.398]], "Ti": [[1.542, 2.57, 3.734], [6.262, 2.618, 2.188], [1.942, 0.565, 0.942], [8.645, 10.354, 9.912]]}}, "structure_relaxed_by_dft": {"cubic_cell_side_angstrom": 11.262, "positions_angstrom": {"La": [[10.112, 1.692, 8.09], [4.881, 10.945, 10.622]], "Nb": [[2.178, 2.512, 9.534], [0.021, 5.094, 7.518], [9.852, 1.078, 3.711], [1.058, 10.609, 5.536], [9.032, 2.947, 0.487]], "O": [[5.752, 11.193, 5.59], [0.126, 8.358, 9.654], [7.302, 3.127, 4.042], [0.376, 10.732, 1.472], [4.596, 6.091, 11.202], [5.593, 8.822, 9.816], [7.441, 2.121, 1.245], [9.812, 6.56, 7.728], [4.406, 9.868, 3.953], [2.828, 4.856, 2.072], [7.985, 4.53, 0.287], [9.316, 8.228, 5.717], [10.716, 3.913, 0.526], [7.651, 2.115, 6.818], [1.703, 10.672, 10.609], [4.432, 6.648, 8.329], [3.164, 1.454, 10.782], [4.29, 4.376, 7.168], [2.724, 0.093, 5.371], [0.282, 5.394, 5.628], [6.662, 4.675, 6.206], [10.344, 10.979, 9.687], [3.594, 6.527, 5.948], [1.408, 3.633, 7.771], [6.479, 5.816, 2.207], [2.01, 3.307, 5.138], [8.506, 8.786, 9.043], [3.178, 1.787, 8.027], [9.299, 9.837, 0.289], [9.751, 3.904, 7.13], [7.463, 8.0, 1.055], [4.315, 8.966, 6.631], [1.466, 2.315, 1.515], [3.525, 8.643, 0.299], [9.246, 6.704, 10.98], [9.013, 2.074, 10.188], [3.133, 1.764, 3.348], [7.03, 9.24, 3.735], [4.237, 7.274, 2.567], [5.911, 7.23, 5.254], [5.893, 0.323, 8.463], [1.547, 8.92, 6.222], [1.032, 6.107, 0.525], [4.491, 2.18, 5.542], [0.008, 8.261, 0.87], [8.547, 11.11, 2.785], [9.353, 8.803, 2.773], [9.446, 5.854, 2.427], [2.852, 8.48, 8.976], [11.167, 5.212, 9.45], [9.847, 2.067, 2.175], [7.188, 10.829, 11.144], [2.28, 4.037, 10.651], [6.925, 6.83, 7.635], [0.559, 1.077, 4.047], [0.182, 7.26, 3.572], [3.301, 10.992, 1.57], [0.468, 4.225, 3.035], [9.072, 5.177, 4.852], [5.632, 9.806, 1.554], [8.534, 11.201, 8.126], [1.399, 6.499, 7.664], [5.106, 3.692, 1.904], [0.292, 0.22, 6.866], [9.659, 2.455, 4.904], [0.56, 1.859, 9.787], [2.021, 9.102, 2.908], [8.746, 0.054, 5.283], [7.255, 9.457, 6.454], [5.629, 0.99, 3.012], [10.833, 10.119, 4.227]], "Ta": [[3.18, 3.051, 6.615], [3.87, 9.085, 2.147], [10.725, 5.557, 3.954], [8.085, 6.181, 1.26], [1.294, 4.278, 1.015], [0.137, 8.915, 2.628], [11.013, 6.73, 10.544], [8.485, 7.796, 7.45], [7.02, 0.342, 7.045], [0.029, 9.876, 10.869], [8.177, 3.692, 5.651], [2.736, 7.717, 7.175], [4.243, 7.665, 9.998], [8.728, 9.571, 4.521], [4.599, 5.548, 1.716], [4.344, 0.67, 4.358], [7.65, 9.784, 1.571], [5.36, 6.019, 6.704], [5.623, 9.095, 5.339]], "Ti": [[1.555, 2.551, 3.555], [6.364, 2.586, 2.571], [1.942, 0.565, 0.842], [8.528, 10.408, 9.882]]}}, "run_times": ["melt and quench on the learned potential PET-MAD-S 1.6 (with VASP's single points, to correct its pressure), 6 runs (101 atoms): 7,502 to 13,390 s each on 4 vCPUs (AMD EPYC).", "r²SCAN+rVV10 relaxation in VASP, 6 runs (101 atoms): 641 to 2,567 s each on 16 vCPUs (AMD EPYC, Intel Xeon).", "r²SCAN response to a field in VASP, 4 runs (101 atoms): 4,491 to 5,390 s each on 16 vCPUs (AMD EPYC, Intel Xeon).", "r²SCAN+rVV10 force constants in VASP, 4 runs (101 atoms): 670 to 1,999 s each on 16 vCPUs (Intel Xeon).", "r²SCAN+rVV10 elastic constants in VASP, 6 runs (101 atoms): 1,033 to 2,485 s each on 16 vCPUs (AMD EPYC, Intel Xeon).", "HSE06 levels in VASP, 4 runs (101 atoms): 321 to 434 s each on 16 vCPUs (AMD EPYC).", "r²SCAN optical spectrum in VASP, 4 runs (101 atoms): 1,030 to 1,432 s each on 16 vCPUs (AMD EPYC).", "r²SCAN response to a field in VASP (again, by damped steps, as the Born charges had missed their sum rule) (101 atoms): 2,950 s on 16 vCPUs (Intel Xeon)."]}